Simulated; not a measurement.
{"formula": "SrMg5Sb4", "space_group": "P-3m1", "property": "band gap", "method": {"name": "HSE06, without phonons or spin–orbit coupling, but for the values that name the coupling", "program": "dft"}, "notes": ["HSE06's band edges were sought on its k-mesh, at points where the ground state's bands lie at or near their edges, and where its own levels pointed to a narrower gap. So a place that symmetry doesn't fix is usually taken from those bands, and is only rough.", "The change that spin–orbit coupling makes to the gap is from HSE06 made self-consistent with it.", "In our tests on 16 gaps under 4 eV, HSE06 with the coupling was 0.2 eV narrower than measured on average, and it can be 1 eV narrower in an ionic crystal.", "Coordinates of k are in the reciprocal axes of the conventional cell."], "values": {"band_gap_eV": 0.87, "gap_type": "indirect", "valence_top_at": "Γ", "conduction_bottom_at": "M", "least_direct_gap_eV": 1.83, "least_direct_gap_at": "near k = (0, 0.44, 0.33)", "band_gap_with_spin_orbit_eV": 0.71, "least_direct_gap_with_spin_orbit_eV": 1.74}, "structure": {"cell": {"a": 4.63, "c": 15.051}, "sites": [["Sr", "1a", 0, 0, 0], ["Mg", "1b", 0, 0, 0.5], ["Mg", "2d", "1/3", "2/3", 0.1972], ["Mg", "2d", "1/3", "2/3", 0.6722], ["Sb", "2d", "1/3", "2/3", 0.3914], ["Sb", "2d", "1/3", "2/3", 0.8648]], "relaxed_in": "r²SCAN+rVV10", "starting_structure": "a calculated one, made by putting other elements into a structure from the Materials Project or the Crystallography Open Database and relaxing it with the learned potential PET-OMat"}, "ground_state": {"method": "r²SCAN+rVV10", "program": "dft", "energy_above_hull_meV_per_atom": 8, "band_gap_eV": 0.79, "band_gap_with_spin_orbit_eV": 0.65, "magnetic_order": "none"}, "notes_on_the_results": {"on_the_method": {"known_error": "In our tests on 27 semiconductors to which it gave under 1 eV, HSE06 missed the measured gap by 0.2 eV on average."}}, "run_times": {"this_property": ["HSE06 single point with band energies, 2 runs (10 atoms, bands at 1 k-point): 20 s (36 k-points) and 32 s (72 k-points) on 16 vCPUs (AMD EPYC).", "HSE06+SOC single point with band energies (10 atoms, 36 k-points, bands at 1 k-point): 73 s on 32 vCPUs (AMD EPYC).", "Together these used 53 vCPU-minutes."]}}